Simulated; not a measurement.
{"film": "amorphous In–Zn oxide (In:Zn = 1:3)", "defect": "one or two trapped holes", "series": "Trapped holes in amorphous In–Zn oxide (In:Zn = 1:3), from site to site", "method": "Plane-wave PAW DFT in our DFT code, at the one k-point (¼, ¼, ¼) and at the film's own fixed lattice. r²SCAN found the structures, with the middle of a smooth cutoff at 330 eV in the searches and then at 540 eV. HSE06, DD-PBE0 and HISS are single points at those structures, at 510 eV. DD-PBE0 has 1/ε∞ = 0.252 of exact exchange, by the film's calculated ε∞, and HISS is a double range-separated hybrid. An even number of electrons was relaxed without spin, and then tested for a lower magnetic state in r²SCAN, but not in the hybrids. \"HSE06, relaxed\" is no single point, but has each structure converged again in HSE06. At each charge DFT relaxed starting structures about the site. Where a first round of those gave a form of the wanted sort, with an even number of electrons, a learned potential proposed more. The lowest form of that sort was taken, which needn't be the lowest in the cell. Where hops were searched, it then settled, step by step, into any lower minimum that it reaches with its charge kept, either over less than 0.2 eV or, if that minimum is no hop away, by a way no higher than its lowest hop. The film wasn't annealed about it. No atom comes or goes, and charge 0 is the perfect film. At +2 two O are bonded, as a peroxide. The first starts lay within about 3.5 Å of the chosen O, and were followed wherever they relaxed to. At +1 one hole is trapped, within 4.2 Å of the chosen O, and may lie on other atoms. A single hole counts as trapped if two atoms have at least 0.45 of its spin in r²SCAN, by Hirshfeld's moments. r²SCAN tends to spread a hole, and to distort the film too little about it. It may find none where a hybrid would, and the hybrids' single points may bind one too weakly. That, or a missed form, would make the correlation energy U too low. So a hole was also relaxed in HSE06 directly, with the metals pushed back from one O near the defect, and the spin set there. It began from r²SCAN's lowest minimum, or from the form with no hole, and r²SCAN's starts may include its result. In \"HSE06, relaxed\", levels and comparisons between sites take the lower of the two forms, unless that hole went over 4.2 Å away. Where it's over 0.1 eV the lower, those comparisons leave out the other methods' values that involve this charge, as a film's means always do. They leave out those values in every method where HSE06's hole didn't stay at the defect, and r²SCAN's lies over 0.2 eV above one that spread or went elsewhere. A formation energy has the Fermi level at the same method's conduction edge and has Kumagai and Oba's correction for a charge's images. A level (q/q′) is the Fermi level at which those charges' lowest forms tie. Unless they say otherwise, levels are counted from the same method's conduction edge in the perfect cell, with its atoms at rest, so a positive one is in the band. The valence edge is that cell's highest filled level, and a level under it means that the holes would rather be in the band. Two charges' forms may lie at different places, and what is calculated from both then includes the energy of that move. The edges are from a 2×2×2 mesh through Γ. Electrons that spread over more than a quarter of the atoms are the band's, and give no value. Atoms' charges and spins, lengths and harmonic wavenumbers are r²SCAN's, the last with all but the defect's own atoms held. A free energy adds the ideal gases, those atoms' modes and an O₂'s spin states, less the chosen O's three modes for each O of the film that those atoms include or replace, and no other change in the film's vibrations or edges. To see whether the glass itself had relaxed, each of r²SCAN's forms was undone and relaxed, which can miss a gain. A form one hop away wasn't, and may include one. It's the end of a hop that was recorded, and others may end lower. In, Ga and Zn count as bonded to O, F or N within 2.65, 2.35 and 2.5 Å, and to Cl within 0.35 more. Two anions are bonded within 2.1 Å, or 2.3 with Cl. A metal's count of O leaves out an added O₂. Its bond to O is broken or made if it passes that length by 0.15 Å on both sides. Coordinates are in Å from the middle of the defect's anions, or from the O that has most of a lone hole, as are a form's distances to the chosen site and to other forms. The film's change leaves out any atom that is added or taken out, with its bonds.", "film's_making": "The film is modelled by 7 cubic, periodic and stoichiometric cells of 153 atoms, with no surface and no hydrogen of their own. A learned potential cooled each from a melt, at 30 K/ps from 1,900 to 700 K, at no pressure. Most compositions were cooled more slowly, but those like this one then tend to crystallise. 3 more of this film's cells were dropped for beginning to crystallise. r²SCAN relaxed the cells to zero pressure, though a cube keeps a shear stress of about 1 GPa, and aged them: it put a vacancy (neutral, and +2) or a proton at each O, or a hydride beside each metal atom, relaxed, undid that and relaxed again, and kept any form that was over 0.04 eV lower with no O–O or metal–metal bond. A wider search can still find lower ones. A sputtered or ALD film isn't made so, and its structure may differ.", "known_errors": "At 30 sites of ten such defects in three compositions, r²SCAN's search was repeated with up to twice the starts and other random shakes. Of their 55 forms, 51 kept their energy within 0.05 eV. The other four differed by 0.3 to 0.5 eV (20 to 35% of r²SCAN's mean gap), two each way, so a search can miss a lower form. In cells four times as large, relaxed again in r²SCAN at the lower cutoff and with no new search, 55 formation energies moved by 0.13 eV, and 39 levels by 0.12 (root mean squares; both about 9% of that gap). Those of charged added O, of two holes and of two trapped electrons moved by up to 0.5. One lone hole spread further there. At the same structures, 16 r²SCAN levels differed in VASP by 0.04 eV, and 47 formation energies by 0.08 (root mean squares; 3 and 6% of that gap). From each method's conduction edge, 27 two-electron levels of added O, and of N, F or Cl in an O's place, lay on average 0.60 eV higher in r²SCAN than in the RPA with G₀W₀'s edge, and 0.42 higher in HSE06 (20 and 14% of G₀W₀'s gap). DD-PBE0's and HISS's differed from the RPA's by 2 and 4% of it (root mean squares).", "lab_check": "No energy or level of this defect in an amorphous film was compared with a measurement, so those and their trends with composition are unchecked. We found no sound measured energy of a peroxide of In, Ga or Zn. In crystals, the enthalpies of making Li₂O₂, SrO₂ and BaO₂ from their metals' oxides and O₂ were compared with measured ones, at 298 K and with r²SCAN's harmonic modes. HSE06's were too high by 0.29 eV for each added O (a root mean square; 49% of their size), which misses our bar of 0.2 eV, DD-PBE0's by 49%, HISS's by 41% and r²SCAN's by 27%. HSE06's changes between metals were off by 17% of the measured changes, within our bar of 50%. In crystalline β-Ga₂O₃ a spin resonance is put down to a hole that traps itself on one O, though that is disputed. r²SCAN's search found none there, which is a miss. HSE06's direct relaxation was added after that, and so doesn't count, but traps one, with its level 0.14 eV (3% of the gap) over the valence edge. HSE06's gap of amorphous InGaZnO₄ is 21% under measured ones, and DD-PBE0's and HISS's are 8 to 9% over.", "cell": {"atoms": "In18 Zn54 O81", "side_Å": 12.4, "film's_density_g/cm³": 6.03}, "site": "cell 5, site 114, an O that was chosen for having the largest share of its cell's highest filled level in r²SCAN", "that_O_in_the_perfect_film": {"its_metals_(and_how_many_O_each_has)": "Zn at 1.90 Å (4 O), Zn at 1.92 Å (4 O), Zn at 2.01 Å (4 O), Zn at 2.06 Å (5 O)", "Bader_charge_e": -1.27, "electron's_potential_energy_over_the_mean_at_O_eV": 0.08, "atoms_within_3.5_Å_of_it_xyz": "O 0.00 0.00 0.00; Zn 1.60 -0.01 1.03; Zn -0.78 -1.52 0.86; Zn -0.39 0.27 -1.96; Zn -0.63 1.93 0.33; O -1.84 1.41 -1.24; O 1.05 -2.12 1.42; O 1.34 2.46 0.09; Zn 1.11 -2.73 -0.61; O -1.40 1.68 2.31; Zn 2.10 1.79 -1.62; O -1.09 -3.01 -0.39; O 1.26 0.64 -2.95; O 2.47 -1.64 -1.43; O 1.46 0.32 2.98; O -1.22 -1.25 -2.87"}, "cell's_gap_eV": {"r²SCAN": 1.01, "HSE06": 2.14, "DD-PBE0": 2.84, "HISS": 3.02, "HSE06, relaxed": 2.17}, "calculated_static_permittivity_in_the_correction": 13.3, "charges": [{"charge": "+2", "starting_structures": "48, of which 4 shared their charge with a band, or had no bond to hold it", "it_is": "a peroxide ion", "bonds": ["O–O at 1.494 Å"], "its_anions": [{"atom": "O", "its_metals_(and_how_many_O_each_has)": "Zn at 1.96 Å (4 O), Zn at 2.00 Å (5 O)", "Bader_charge_e": -0.7}, {"atom": "O", "its_metals_(and_how_many_O_each_has)": "Zn at 2.00 Å (4 O), Zn at 2.24 Å (4 O), In at 2.30 Å (6 O)", "Bader_charge_e": -0.72}], "from_the_chosen_site_Å": 4.18, "film's_change": {"furthest_move": "O by 1.29 Å", "move_over_0.5_Å": "2 O and 4 Zn", "bonds_broken": "6 Zn–O", "bonds_made": "2 Zn–O"}, "atoms_within_3.5_Å_xyz": "O -0.48 0.51 0.28; O 0.48 -0.51 -0.28; Zn -1.03 -0.47 1.88; Zn -1.22 1.26 -1.42; Zn 2.14 0.00 0.73; Zn 0.75 -2.48 0.74; In 0.22 -1.38 -2.39; O 0.54 1.82 -2.11; O 0.50 -1.57 2.38; O 1.82 1.07 2.36; O -1.37 -0.05 -2.98; O -2.67 -1.41 1.46; O 1.22 -2.93 -1.10; O -3.28 0.60 -0.99; Zn 0.16 2.02 2.85", "its_own_atoms'_wavenumbers_cm⁻¹": [849, 530, 421, 280, 263, 204], "formation_energy_eV": {"r²SCAN": 2.66, "HSE06": 3.07, "DD-PBE0": 3.7, "HISS": 3.9, "HSE06, relaxed": 3.09}, "of_which_the_images'_correction_in_r²SCAN_eV": 0.39}, {"charge": "+1", "starting_structures": "12, of which 12 spread the hole over many atoms", "no_form_in_r²SCAN": "r²SCAN found none here.", "the_hole_as_it_relaxed_in_HSE06_directly,_with_that_method's_lengths_and_spins": {"atoms_with_at_least_0.1_of_the_hole's_spin": [{"atom": "O", "its_metals_(and_how_many_O_each_has)": "Zn at 1.95 Å (4 O), Zn at 1.97 Å (4 O), Zn at 2.02 Å (5 O), Zn at 2.06 Å (4 O)", "spin": 0.29}, {"atom": "O", "its_metals_(and_how_many_O_each_has)": "Zn at 1.96 Å (4 O), Zn at 2.00 Å (4 O), Zn at 2.05 Å (5 O), Zn at 2.11 Å (4 O)", "spin": 0.27, "from_the_first_Å": 2.51}], "from_the_chosen_site_Å": 0.1, "from_the_other_charges'_forms_Å": {"+2": 4.3}, "film's_change": {"furthest_move": "O by 0.12 Å"}, "formation_energy_eV": {"HSE06, relaxed": 2.01}}}], "levels_from_the_conduction_edge_eV": {"(+2/0)": {"r²SCAN": -1.33, "HSE06": -1.54, "DD-PBE0": -1.85, "HISS": -1.95, "HSE06, relaxed": -1.54}, "(+2/+1)": {"HSE06, relaxed": -1.08}, "(+1/0)": {"HSE06, relaxed": -2.01}}, "those_levels_over_the_valence_edge_eV": {"(+2/0)": {"r²SCAN": -0.32, "HSE06": 0.6, "DD-PBE0": 0.99, "HISS": 1.07, "HSE06, relaxed": 0.63}, "(+2/+1)": {"HSE06, relaxed": 1.1}, "(+1/0)": {"HSE06, relaxed": 0.16}}, "correlation_energy_U,_the_second_electron's_level_less_the_first's_eV": {"HSE06, relaxed": -0.93}, "notes": ["In r²SCAN the level (+2/0) is under the valence edge, so that charge's holes would rather be in the band."], "note_on_the_runs": "A run of rough relaxations has up to four, with the time of all and the steps of the longest.", "run_times": ["rough r²SCAN relaxations of a search, in our DFT code, 32 runs (153 atoms): 95 to 2,139 s each on 4 vCPUs (AMD EPYC, Intel Xeon).", "relaxations with a learned potential, and not DFT (153 atoms): 6 s on one shared H100.", "r²SCAN relaxation and single point, in our DFT code, 2 runs (153 atoms): 186 to 266 s each on 8 vCPUs (AMD EPYC).", "single points in HSE06, DD-PBE0, HISS, with the search for lower states, in our DFT code (153 atoms): 1,172 s on 16 vCPUs (AMD EPYC).", "HSE06 relaxation and single point, in our DFT code (153 atoms): 760 s on 16 vCPUs (AMD EPYC).", "r²SCAN force constants by finite differences, in our DFT code, 2 runs (153 atoms): 205 to 629 s each on 8 vCPUs (AMD EPYC, Intel Xeon).", "HSE06 relaxation and single point, in our DFT code (153 atoms): 62 s on one H100.", "rough r²SCAN relaxations of a search, in our DFT code (153 atoms): 53 s on 8 vCPUs (AMD EPYC).", "single points in HSE06, DD-PBE0, HISS, with the search for lower states, in our DFT code (153 atoms): 40 s on one H200.", "HSE06 relaxation and single point, in our DFT code (153 atoms): 17 s on one H200.", "single points in r²SCAN, HSE06, DD-PBE0, HISS, with the search for lower states, in our DFT code (153 atoms): 93 s on one H200.", "single points in HSE06, with the search for lower states, in our DFT code (153 atoms): 32 s on one H200."]}